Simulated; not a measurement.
{"material": "amorphous SiO₂/largely crystalline HfO₂ with an oxide layer of 50% Sc and 50% Sr", "family": "dipole layers between amorphous silica and largely crystalline hafnia", "design": {"dopant": "Sr", "codopant": "Sc", "share": 50}, "added_cations_1e14_per_cm2": {"Sc": 3.63, "Sr": 3.63}, "method": "Learned potentials made this structure. NEP89 quenched the two films, and PET-MAD relaxed them, and then, with every mass set to 25 u, melted the middle of the stack at 5000 K, held it at 3200 K for 4.5 ps, cooled it to 1400 K in 9 ps and then to 100 K, and relaxed it. r²SCAN in our DFT code at 500 eV (PAW, Γ point, dipole correction) then relaxed it for up to 12 steps, towards 0.12 eV/Å. Atoms tagged 0 stayed where the potentials put them, and those tagged 2 moved as one body. The undoped stacks' and crystalline oxides' values were calculated beforehand in our DFT code, with the same PAW files. A threshold shift is the vacuum step of a blank, which is the same stack with a layer of HfO₂, less this stack's.", "check_against_measurements": {"summary": "This method missed its check against measured shifts twice. At first, against the stack with no layer, only three of La, Al, Y, Mg and Sc had the right sign, where four were asked. The blank was brought in after that, and Ti, Ta, Sr and three lanthanides were tried, the last with Y standing in for them in the melt. Differences between layers were then 0.32 V off (root mean square), where 0.25 was allowed and predicting no change gives 0.44. Against the blank, ten of the 11 shifts were too negative, and two of the three measured as positive weren't reproduced. The most negative shift was about twice the largest reported for it, and for the four new elements with negative measured shifts, differences were no better than predicting none. So the check supports a large change's direction, and not its size. Most measured doses are unknown, and two values are inferred from abstracts. The other elements, and the gap, thickness and energy, are unchecked.", "properties": {"threshold shift": {"bar": "missed, with differences between layers 0.32 V off, where 0.25 was allowed and predicting no change gives 0.44, and two of three measured positive shifts not reproduced", "least_change_taken_as_resolved": "0.75 V"}}}, "limits": "There is no silicon channel, gate metal or fixed charge, and the layer was put at the interface by hand. The potentials have no explicit long-range electrostatics. PET-MAD's energies favour large dipoles more than r²SCAN's do, so it probably exaggerates differences between layers. The slab's free faces can set its gap. The melt's height is fixed by an assumed volume for each oxide, which the added thickness mostly repeats.", "zero_of_the_shifts": "The blank only adds HfO₂ to HfO₂, which should shift nothing, yet its vacuum step lies 0.26 ± 0.05 V from that of the stack with no layer, for an unknown cause. So the zero of these shifts is unsure by about that much, and those from the blank were mostly more negative than the measured ones.", "cells": 128, "threshold_shift_V": {"mean": -0.715, "standard_error": 0.079}, "added_thickness_angstrom": {"mean": 2.294, "standard_error": 0.025}, "slab_gap_r2SCAN_plus_HSE06_opening_eV": {"mean": 4.896, "standard_error": 0.088}, "energy_per_cation_from_crystalline_oxide_eV": {"mean": -0.525, "standard_error": 0.032}, "single_cells_shifts_V": [-1.79, -1.07, -0.87, -1.15, -1.16, 0.6, 0.1, -0.4, -0.05, -0.79, -0.99, -1.16, -0.0, -0.35, 1.55, -0.99, -1.3, -0.56, -0.49, -0.61, -1.49, 0.19, -0.65, -0.04, -0.88, -1.83, -1.04, -1.58, -1.21, -0.69, -1.31, -0.86, -0.91, -0.49, -0.17, -1.8, -2.4, -1.96, 0.02, -0.33, -0.93, -0.65, -0.55, -1.18, -1.95, -0.18, -1.48, -0.14, -0.01, -1.78, 0.55, -0.19, -0.5, -0.77, -0.73, -0.59, 0.05, -2.26, 0.41, -1.24, -0.3, -1.12, -0.67, -0.77, -1.12, -1.63, 0.57, -0.0, -3.55, -0.35, -0.56, -0.79, 2.39, 0.33, 0.35, -1.56, -0.55, -1.57, -1.4, 0.22, -1.55, 0.9, -1.61, -0.88, 0.1, -1.95, -2.51, 0.05, -0.97, -0.45, -1.02, -0.37, -0.51, -1.26, -0.3, -0.95, -0.36, -0.32, -1.56, -2.25, -2.62, -1.8, -0.52, -1.13, -0.41, -0.63, -1.09, -0.1, -0.6, -1.38, -1.75, -1.36, 0.27, -0.72, 0.21, -1.93, -1.52, -1.05, -0.86, 0.12, 1.32, -1.51, 0.64, 0.37, 0.34, -0.7, 1.56, 0.31], "report": "Means over 128 cells, each ± its standard error. Learned potentials melted, quenched and relaxed them, and r²SCAN relaxed their middles further.\nThreshold shift from the blank: −0.72 ± 0.08 V. Single cells scatter by 0.90 V, with quartiles of −1.27, −0.71 and −0.16 V.\nThat is a dipole of −0.26 ± 0.03 D for each added cation, counted positive where the hafnia's side is positive.\nFrom the stack with no layer, the shift would be −0.45 ± 0.09 V. The check against measurements didn't settle which zero is better.\nFormal ionic charges on the same atoms, with no electronic screening, would give −1.13 ± 0.34 V from the blank.\nIn 4 of the cells, HSE06 at fixed atoms moves the shift by −0.04 ± 0.02 V. That isn't included.\nMeasured with Sc alone, in other stacks: −0.05 V for a whole film of its oxide, with fixed charge taken out (Adachi et al., ECS Transactions 11(4), 157, 2007).\nMeasured with Sr alone, in other stacks: the most negative of five caps of unknown dose (Kirsch et al., Applied Physics Letters, 2008), whose shifts were 0.25 to 0.6 V in size (Sivasubramani et al., VLSI Symposium 2007).\nSc: effective coordination number 4.8, with Sc–O bonds of 2.07 Å. Of its oxygens, 43% also bind Si and 59% Hf. Its depths have a standard deviation of 2.0 Å.\nSr: effective coordination number 5.2, with Sr–O bonds of 2.54 Å. Of its oxygens, 58% also bind Si and 49% Hf. Its depths have a standard deviation of 1.9 Å.\nAgainst the stack with no layer, Si–O–Si bridges change by −2.3 ± 0.2 a cell, and oxygens on just one Si by +4.8 ± 0.4. Against the blank, whose HfO₂ itself opens about two bridges, they change by −0.3 ± 0.2 and +0.7 ± 0.4.\nThickness added to the stack with no layer: +2.29 ± 0.03 Å. The melt was held 2.37 Å taller, by an assumed 32.6 Å³ for each added cation with its oxygen, so this thickness mostly repeats an input.\nGap of the whole slab: 4.90 ± 0.09 eV, against 5.09 in the blank. It is r²SCAN's mean of 3.83 eV, plus the 1.06 eV that HSE06 adds in 4 of the cells.\nIn r²SCAN the highest filled state lies 94% on O, with 31% in the two unmelted outer layers. In r²SCAN the lowest empty state lies 46% on O, 31% on Hf, 13% on Sc, 7% on Si, with 51% in the two unmelted outer layers. A state's shares are as our DFT code divides it among the atoms, and another division would give other shares.\nEnergy to take in a cation from Sc₂O₃ (space group 206, relaxed in r²SCAN in VASP) and SrO (space group 225, relaxed in r²SCAN in VASP): −0.52 ± 0.03 eV. It includes what the fast quench leaves in the glass.\nr²SCAN's root mean square force on the melted atoms was 0.22 eV/Å before it relaxed them. The largest force left in a cell has a median of 0.10 eV/Å, and is at most 2.17.", "run_times": ["melt and quench of 2 cells with the learned potential PET-MAD, 64 runs (162 atoms): 1,805 to 4,701 s each on 4 vCPUs (AMD EPYC, Intel Xeon).", "r²SCAN relaxation in our DFT code, 128 runs (162 atoms): 118 to 1,779 s each on 16 vCPUs (AMD EPYC, Intel Xeon).", "HSE06 single point in our DFT code, 4 runs (162 atoms): 430 to 992 s each on 16 vCPUs (AMD EPYC, Intel Xeon)."]}